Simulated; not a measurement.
{"formula": "GaTaO4", "space_group": "P2/c", "property": "point defect", "of": {"defect": "V on Ta's site"}, "method": {"name": "HSE06 supercell at one k-point, with the atoms relaxed from where r²SCAN left them after a search in PBEsol, and corrected for its size, with r²SCAN's changes of energy in a larger supercell of 192 atoms", "program": "VASP 6.6.1, with our DFT code for the band gap and the permittivities, and pydefect 0.10.1 for the correction", "known_error": "Twelve levels of V to Ni in five semiconductors, none an oxide or halide, lay 0.2 eV too near the valence band on average and up to 0.75; it binds localised holes less deeply than our study in r²SCAN, by up to 2 eV in the widest gaps; those tests had no larger supercell and no relaxation in the hybrid."}, "notes": ["Charges from +4 to −4 were calculated, in a supercell of 96 atoms whose images lie 10.7 Å apart. There, at one mean-value k-point, away from Γ, VASP relaxed 73 defect structures with PBEsol, and then, with r²SCAN, the best at each charge that the defect held. A relaxation stops, often at its first step in the second functional, once it is predicted to gain under 4 meV more in the first or 8 meV in the second, and that gain is counted. One that runs out of steps may have up to 50 meV left. The size correction (after Kumagai and Oba) uses a static permittivity of 19 to 26 by axis.", "An electron that might trap itself beside it wasn't sought. This V has no valence electron left to give once the defect's charge is 0, so at +2 the further holes are on the host's atoms. Only the nearest neighbours are listed, so longer bonds may be left out.", "The remaining notes are on the crystal's structure and ground state.", "In a wide-gap oxide of Ti, V, Nb, Ta, Mo or W, the gap in r²SCAN is typically 0 to 15% below the measured edge of absorption, by our tests."], "caution": "Some of these results are doubtful; see the notes after them.", "structure": {"cell": {"a": 4.595, "b": 5.574, "c": 4.966, "beta": 90.53}, "sites": [["Ga", "2e", 0, 0.1617, 0.25], ["Ta", "2f", 0.5, 0.6797, 0.25], ["O", "4g", 0.229, 0.1139, 0.9206], ["O", "4g", 0.2718, 0.386, 0.4194]], "relaxed_in": "r²SCAN", "starting_structure": "a calculated one from the Materials Cloud three-dimensional crystals database, as copied in the data set Massive Atomic Diversity"}, "values": {"host_band_gap_eV": 5.18, "stable_charges": [4, 2, 0, -1, -2, -3], "further_charges_may_be_stable": true, "transition_levels": [{"charges": "+4/+2", "above_valence_band_eV": 0.61, "below_conduction_band_eV": 4.57}, {"charges": "+2/0", "above_valence_band_eV": 0.94, "below_conduction_band_eV": 4.24}, {"charges": "0/-1", "above_valence_band_eV": 2.65, "below_conduction_band_eV": 2.54}, {"charges": "-1/-2", "above_valence_band_eV": 3.51, "below_conduction_band_eV": 1.68}, {"charges": "-2/-3", "above_valence_band_eV": 5.13, "below_conduction_band_eV": 0.05}], "capture_of_a_carrier": {"charge_before": -1, "captures": "hole", "zero_phonon_line_eV": 2.65, "relaxation_energy_eV": 1.11, "mean_phonon_energy_meV": 74, "huang_rhys_factor": 15.0, "classical_barrier_to_nonradiative_capture_eV": 0.53, "emission_peak_if_radiative_eV": 1.54, "emission_width_at_300_K_eV": 0.71}}, "ground_state": {"method": "r²SCAN", "program": "our DFT code", "energy_above_hull_meV_per_atom": 0, "magnetic_order": "none"}, "notes_on_the_results": {"notes": ["VASP then relaxed the perfect cell and eleven of the defect's structures in HSE06, on the same lattice. The perfect cell's atoms moved by up to 0.01 Å, which gained 0.06 eV, and the defect's structures were given the same moves beforehand. The valence-band top is the perfect cell's highest level, moved by r²SCAN's step from its k-point to the true top. The gap of 5.18 eV is HSE06's by our DFT code on r²SCAN's structure, plus the 0.04 eV by which relaxing widened it at the cell's k-point. These values leave out spin–orbit coupling, which hardly changes the ground state's gap.", "With r²SCAN, VASP also relaxed the states that are stable or nearly so in a larger supercell, of 192 atoms whose images lie 13.5 Å apart, and corrected them likewise. That changed their energies by +0.03 eV at +4, 0.00 eV at +3, −0.02 eV at +2, −0.01 eV at +1, −0.01 eV at 0, 0.00 eV at −1, +0.04 eV at −2 and +0.01 eV at −3. HSE06 wasn't run in that cell, and its energies at those charges are given the same changes.", "As the Fermi level rises through the gap, the defect's charge goes from +4 to +2, then 0, then −1, then −2, then −3. (+4/+2) lies 0.61 eV above the valence-band top and 4.57 eV below the conduction-band bottom. It takes more than one electron at once, but there the charge +3 lies 0.05 eV higher, so near that a negative U isn't shown. (+2/0) lies 0.94 eV above the valence-band top and 4.24 eV below the conduction-band bottom. It takes more than one electron at once (negative U), and there the charge +1 lies 0.14 eV higher. (0/−1) lies 2.65 eV above the valence-band top and 2.54 eV below the conduction-band bottom. (−1/−2) lies 3.51 eV above the valence-band top and 1.68 eV below the conduction-band bottom. (−2/−3) lies 5.13 eV above the valence-band top and 0.05 eV below the conduction-band bottom.", "Counting from the valence-band top, the study from r²SCAN's energies, in HSE06's gap of 5.14 eV on r²SCAN's structure, has (+4/+3) at 0.41 eV; (+3/+2) at 0.62 eV; (+2/+1) unsettled at 0.66 eV; (+1/0) at 0.89 eV; (0/−1) at 3.16 eV; (−1/−2) at 3.85 eV; (−2/−3) at 5.08 eV. That study's energy at a charge of +1 isn't plain r²SCAN's, whose self-interaction tends to spread a carrier. The trapped hole's energy is taken from its orbital, as calculated in the same structure without that carrier.", "At a charge of 0, it has 6 O at 1.72 to 2.14 Å, where Ta had 6 O at 1.90 to 2.12 Å. At a charge of −1, with one unpaired electron and 91% of the atoms' spin on one V, it has 6 O at 1.78 to 2.12 Å, where Ta had 6 O at 1.90 to 2.12 Å. At a charge of −2, with two unpaired electrons and 95% of the atoms' spin on one V, it has 6 O at 1.94 to 2.11 Å, where Ta had 6 O at 1.90 to 2.12 Å. At a charge of +2, it has 6 O at 1.67 to 2.19 Å, where Ta had 6 O at 1.90 to 2.12 Å, and lies 0.4 Å off the site, and one O atom has moved 1.1 Å off its site, and two O have formed a bond of 1.44 Å. At a charge of −3, with three unpaired electrons and 92% of the atoms' spin on one V, it has 6 O at 2.08 to 2.14 Å, where Ta had 6 O at 1.90 to 2.12 Å.", "The defect's own relaxation in HSE06 gained 0.08 eV at +4, 0.06 eV at +3, 0.05 eV at +2, 0.03 eV at +1, 0.04 eV at 0, 0.01 eV at −1, 0.02 eV at −2, 0.05 eV at −3 and 0.56 eV at −4. With self-interaction taken out, the study in r²SCAN traps a hole 0.89 eV from the valence-band top, at a charge of +1. Methods can differ by half an eV or more on such a carrier, even on one structure.", "At a charge of −1 the defect can capture a hole from the valence-band top, which frees 2.65 eV. The atoms then move, by 2.1 amu^½ Å in mass-weighted distance, and give 1.11 eV to phonons, so the emission peaks at 1.54 eV. Of that relaxation, 0.34 eV is the correction for the cell's size, mostly for the ions' polarisation beyond it. The motion and its forces are only those within the cell. By the forces that set off that motion, the phonons' mean energy is 74 meV, and so the Huang–Rhys factor is 15. That makes the band 0.67 eV wide at half its height in the cold, and 0.71 eV at 300 K. The two states' parabolas cross 0.53 eV up, which is the classical barrier to capture without light. Any error in HSE06's gap passes into these energies. Stiff modes rule the phonons' mean energy, so the Huang–Rhys factor is a lower bound. This isn't the light of a transition within V's own d or f shells, which wasn't calculated. In our one test, HSE06 put the emission of C in GaN 0.6 eV too low.", "Where V has a partly filled d or f shell, its levels are less sure, since its starting structures and spins come from semilocal functionals, and a hybrid too can misplace such a shell. That near the conduction-band bottom, and at so high a charge, (−2/−3) may not lie in the gap at all, given the error of the correction for the cell's size.", "In the study in r²SCAN, the last hole at a charge of +4 and +2 is bound hardly more deeply, if at all, than one that traps itself in the perfect crystal, which gains 0.68 eV with its self-interaction avoided. So it may belong or pass to the host, and those charges may not be stable. In the study in r²SCAN, the last electron at a charge of −3 is bound hardly more deeply, if at all, than one that traps itself in the perfect crystal, which gains 0.27 eV with its self-interaction avoided. So it may belong or pass to the host, and that charge may not be stable. In such a compound of Ta, HSE06's gap may be too wide as well as too narrow, and the levels' depths err with it."]}, "run_times": {"this_property": ["Our DFT code, r²SCAN single point (12 atoms, 72 k-points): 7 s on 4 vCPUs (Intel Xeon 6975P-C).", "Our DFT code, HSE06 single point with band energies (12 atoms, 48 k-points, bands at 11 k-points): 92 s on 16 vCPUs (AMD EPYC).", "Our DFT code, r²SCAN single point with band energies (12 atoms, 160 k-points, bands at 4 k-points): 10 s on 4 vCPUs (AMD EPYC).", "Our DFT code, r²SCAN DFPT Γ-point phonons, permittivity and Born charges with their ground state (12 atoms, 72 k-points, further k-points of its own for the field's response): 22 s on 16 vCPUs (AMD EPYC).", "pydefect, finite-size charge corrections, 101 runs: 2 to 3 s each on 4 vCPUs, summing to 4.0 min.", "Its runs, timed or not, include those on the perfect crystal, and the semilocal search for the defect's structures."]}}